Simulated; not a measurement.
{"material": "amorphous Hf₅₄Al₂₇Si₁₉ oxide", "family": "amorphous high-κ oxides", "design": {"base": "Hf", "second": "Al", "second_percent": 27, "third": "Si", "third_percent": 19, "fourth": null, "fourth_percent": 0, "nitrogen": 0}, "nominal_atomic_percent": {"Al": 9.42, "Hf": 18.85, "O": 65.1, "Si": 6.63}, "method": "One cell of this glass, which learned potentials quenched from the melt and DFT then relaxed. One cell's values scatter about the glass's. Springs kept the hot anions from pairing. So fast a quench leaves more disorder than a real glass has, and the composition may really crystallise or unmix. VASP then calculated the cells in r²SCAN+rVV10 at one k-point, without spin. A cell counts as relaxed if no force is over 0.15 eV/Å. A learned potential proposes how the ions follow a strain or a field, and directions in which it slides are pinned. That can leave one cell's modulus a fifth too high. The moduli are Voigt's averages, an upper bound. Neighbours are counted within 1.32 times the cation's usual distance to its three nearest anions, and their means are over the cations. The mean bond length averages each kind of bond's median. The formation energy is from the elements' crystals and molecules, whose runs had their own cutoff and k-meshes, with no correction. The electrons' responses are plain r²SCAN's. The spectrum is of independent electrons on a finer mesh, with the empty bands raised by HSE06's shift. Tauc's line is fitted where α is 30,000 to 200,000 per cm, and no gap is given where it ends well below the cells' lowest transitions. The index is at 633 nm, from ε∞ in a finite field, with that spectrum's dispersion.", "check_against_measurements": {"summary": "Against measurements on dense films and bulk glasses of oxides and oxynitrides, this method's mean error, and its root-mean-square error in a change, were: density 1% low and 5% (45 cases); Young's modulus 18% low and 21% (29 cases); index 1% high and 3% (34 cases); dielectric constant κ 3% low and 37% (76 cases); Tauc gap 13% low and 23% (31 cases, and 1 with no value). Over amorphous materials of all sorts, they were 1% high and 2% for 50 bond lengths, and 1% high and 13% for 53 coordination numbers. No formation energy or thermal conductivity was compared.", "properties": {"density": {"bar": "met", "least_change_taken_as_resolved": "12%"}, "Young's modulus": {"bar": "missed, with an error in a change of 21% (23% among films), against a bar of 11% and 64% for predicting no change", "least_change_taken_as_resolved": "26%"}, "refractive index": {"bar": "missed, with an error in a change of 4.1% among films, against a bar of 3.5% and 19% for predicting no change", "least_change_taken_as_resolved": "7%"}, "dielectric constant κ": {"bar": "missed, with an error in a change of 37% (45% among films), against a bar of 15% and 90% for predicting no change", "least_change_taken_as_resolved": "57%"}, "Tauc gap": {"bar": "missed, with an error in a change of 23%, against a bar of 9% and 39% for predicting no change", "least_change_taken_as_resolved": "26%"}, "mean bond length": {"bar": "missed, with an error in a change of 2.7% among films, against a bar of 2% and 22% for predicting no change", "least_change_taken_as_resolved": "4%"}, "mean coordination number": {"bar": "missed, with an error in a change of 13% (15% among films), against a bar of 10% and 69% for predicting no change", "least_change_taken_as_resolved": "17%"}}}, "atoms_in_the_cell": {"Al": 10, "Hf": 19, "O": 67, "Si": 7}, "density_g_per_cm3": 6.558, "youngs_modulus_gpa": 122.205, "mean_coordination": 5.389, "mean_bond_length_angstrom": 1.975, "formation_energy_ev_per_atom": -3.42, "bulk_modulus_gpa": 109.439, "shear_modulus_gpa": 46.505, "failures": [], "structure_from_the_learned_potential": {"cubic_cell_side_angstrom": 10.798, "positions_angstrom": {"Al": [[4.071, 10.438, 3.938], [3.476, 5.481, 4.744], [7.705, 10.564, 7.249], [4.43, 5.943, 1.685], [0.493, 6.535, 3.512], [5.556, 3.532, 0.243], [9.079, 9.496, 9.939], [1.621, 6.25, 8.722], [1.462, 5.379, 1.06], [10.66, 10.227, 5.545]], "Hf": [[5.709, 7.907, 6.447], [5.029, 2.411, 6.079], [8.628, 7.446, 4.536], [7.365, 4.266, 8.642], [10.343, 4.554, 6.331], [9.362, 9.137, 2.131], [1.581, 9.653, 8.658], [10.038, 1.223, 8.28], [1.375, 0.783, 2.809], [1.848, 2.017, 6.391], [9.229, 3.266, 0.086], [3.83, 0.524, 0.462], [7.029, 0.868, 0.526], [8.298, 2.414, 3.162], [4.758, 10.726, 8.07], [2.482, 8.13, 5.963], [4.598, 3.008, 3.117], [7.842, 5.859, 1.575], [7.308, 4.685, 5.342]], "O": [[7.168, 6.746, 5.736], [8.752, 4.076, 1.928], [5.463, 0.737, 9.932], [4.341, 5.172, 3.251], [9.386, 0.197, 6.587], [3.203, 10.689, 9.403], [8.278, 5.121, 10.343], [4.619, 7.666, 1.745], [3.469, 3.189, 7.392], [7.658, 8.907, 3.317], [10.122, 8.376, 0.37], [4.493, 1.356, 4.272], [10.692, 2.351, 3.036], [5.543, 9.684, 4.509], [8.208, 8.122, 9.316], [7.167, 7.703, 1.181], [2.068, 7.787, 8.08], [2.38, 2.74, 3.037], [10.762, 1.963, 10.042], [4.38, 2.441, 1.034], [10.174, 6.206, 4.961], [1.888, 1.363, 0.777], [3.139, 5.177, 0.869], [7.579, 9.304, 5.825], [10.538, 10.083, 9.169], [5.918, 5.013, 1.17], [4.238, 6.722, 5.776], [3.683, 0.92, 6.684], [8.833, 1.662, 1.244], [6.299, 0.909, 6.954], [0.958, 6.433, 10.389], [6.147, 6.84, 8.149], [0.898, 9.253, 6.568], [10.016, 9.043, 4.369], [8.279, 10.064, 0.655], [3.106, 5.429, 8.776], [0.533, 5.498, 7.639], [6.222, 3.853, 6.923], [5.119, 3.924, 9.384], [3.79, 3.724, 5.053], [1.229, 7.17, 1.895], [1.032, 0.738, 4.915], [2.573, 2.968, 9.703], [0.817, 4.921, 2.77], [1.081, 3.721, 5.087], [4.065, 9.062, 7.061], [1.248, 0.753, 7.792], [8.257, 0.163, 8.956], [3.251, 0.002, 2.381], [1.838, 8.953, 10.625], [1.991, 6.554, 4.612], [2.836, 9.415, 4.579], [7.093, 2.835, 10.508], [8.888, 3.588, 4.827], [7.504, 5.833, 3.559], [5.552, 8.432, 10.179], [8.494, 4.958, 7.099], [7.848, 0.601, 4.063], [5.593, 10.146, 1.304], [9.55, 7.093, 2.634], [0.065, 2.736, 7.107], [0.6, 3.895, 0.453], [8.801, 2.92, 8.782], [0.086, 10.327, 2.198], [6.303, 3.218, 4.355], [6.401, 9.352, 7.975], [6.494, 2.034, 2.169]], "Si": [[1.341, 2.564, 10.636], [3.572, 3.939, 8.819], [0.987, 3.47, 3.492], [7.125, 10.01, 4.389], [6.654, 8.075, 9.058], [5.761, 8.512, 1.009], [0.873, 7.865, 0.44]]}}, "structure_relaxed_by_dft": {"cubic_cell_side_angstrom": 10.767, "positions_angstrom": {"Al": [[4.052, 10.395, 3.922], [3.445, 5.435, 4.757], [7.681, 10.531, 7.24], [4.434, 5.929, 1.711], [0.478, 6.521, 3.507], [5.572, 3.509, 0.277], [9.064, 9.47, 9.929], [1.603, 6.23, 8.713], [1.472, 5.38, 1.072], [10.621, 10.21, 5.518]], "Hf": [[5.678, 7.877, 6.428], [5.028, 2.4, 6.054], [8.59, 7.414, 4.542], [7.314, 4.275, 8.62], [10.297, 4.537, 6.323], [9.318, 9.098, 2.137], [1.569, 9.639, 8.619], [10.01, 1.239, 8.249], [1.38, 0.751, 2.803], [1.86, 2.024, 6.359], [9.222, 3.273, 0.055], [3.81, 0.519, 0.441], [7.027, 0.868, 0.48], [8.309, 2.417, 3.123], [4.739, 10.693, 8.035], [2.457, 8.099, 5.947], [4.572, 2.985, 3.089], [7.845, 5.845, 1.562], [7.276, 4.662, 5.317]], "O": [[7.12, 6.72, 5.718], [8.761, 4.075, 1.911], [5.445, 0.75, 9.884], [4.321, 5.137, 3.267], [9.348, 0.202, 6.565], [3.192, 10.671, 9.351], [8.255, 5.131, 10.312], [4.642, 7.65, 1.78], [3.488, 3.152, 7.403], [7.612, 8.849, 3.318], [10.093, 8.351, 0.376], [4.482, 1.333, 4.234], [10.65, 2.331, 3.011], [5.512, 9.634, 4.517], [8.201, 8.103, 9.278], [7.187, 7.702, 1.176], [2.029, 7.759, 8.05], [2.367, 2.723, 3.008], [10.75, 1.98, 9.993], [4.356, 2.428, 1.022], [10.141, 6.185, 4.961], [1.875, 1.344, 0.779], [3.15, 5.173, 0.88], [7.556, 9.275, 5.817], [10.503, 10.066, 9.146], [5.92, 4.999, 1.197], [4.207, 6.688, 5.774], [3.672, 0.905, 6.637], [8.826, 1.664, 1.202], [6.29, 0.899, 6.922], [0.969, 6.428, 10.38], [6.141, 6.791, 8.139], [0.884, 9.238, 6.544], [9.975, 9.021, 4.347], [8.257, 10.038, 0.662], [3.094, 5.42, 8.734], [0.488, 5.454, 7.679], [6.189, 3.845, 6.913], [5.124, 3.947, 9.393], [3.726, 3.669, 5.056], [1.234, 7.171, 1.911], [1.012, 0.744, 4.896], [2.601, 2.958, 9.705], [0.807, 4.914, 2.759], [1.066, 3.714, 5.062], [4.033, 9.031, 7.039], [1.249, 0.762, 7.762], [8.219, 0.173, 8.956], [3.25, 10.743, 2.354], [1.842, 8.958, 10.6], [1.971, 6.52, 4.613], [2.796, 9.394, 4.553], [7.092, 2.837, 10.442], [8.865, 3.571, 4.797], [7.487, 5.807, 3.552], [5.539, 8.406, 10.161], [8.448, 4.947, 7.062], [7.816, 0.587, 3.996], [5.604, 10.136, 1.301], [9.528, 7.057, 2.634], [0.071, 2.725, 7.072], [0.615, 3.895, 0.465], [8.79, 2.93, 8.734], [0.079, 10.29, 2.179], [6.256, 3.198, 4.361], [6.378, 9.312, 7.956], [6.487, 2.106, 2.12]], "Si": [[1.353, 2.564, 10.617], [3.584, 3.936, 8.81], [0.975, 3.455, 3.466], [7.095, 9.974, 4.375], [6.643, 8.037, 9.04], [5.768, 8.5, 1.022], [0.883, 7.866, 0.455]]}}, "run_times": ["melt and quench on the learned potential PET-MAD-S 1.6 (with VASP's single points, to correct its pressure), 6 runs (98 to 103 atoms): 4,971 to 8,183 s each on 4 vCPUs (AMD EPYC, Intel Xeon).", "r²SCAN+rVV10 relaxation in VASP, 6 runs (98 to 103 atoms): 205 to 461 s each on 16 vCPUs (AMD EPYC, Intel Xeon).", "r²SCAN response to a field in VASP, 4 runs (98 to 103 atoms): 677 to 2,531 s each on 16 vCPUs (AMD EPYC, Intel Xeon).", "r²SCAN+rVV10 force constants in VASP, 4 runs (98 to 103 atoms): 644 to 779 s each on 16 vCPUs (AMD EPYC).", "r²SCAN+rVV10 elastic constants in VASP, 6 runs (98 to 103 atoms): 843 to 1,325 s each on 16 vCPUs (AMD EPYC, Intel Xeon).", "HSE06 levels in VASP, 4 runs (98 to 103 atoms): 119 to 224 s each on 16 vCPUs (AMD EPYC, Intel Xeon).", "r²SCAN optical spectrum in VASP, 4 runs (98 to 103 atoms): 490 to 801 s each on 16 vCPUs (AMD EPYC, Intel Xeon).", "r²SCAN response to a field in VASP (again, by damped steps, as the Born charges had missed their sum rule) (100 atoms): 1,581 s on 16 vCPUs (Intel Xeon)."]}